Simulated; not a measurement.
{"material": "amorphous SiO₂/largely crystalline HfO₂ with an oxide layer of 75% Ta and 25% Mg", "family": "dipole layers between amorphous silica and largely crystalline hafnia", "design": {"dopant": "Mg", "codopant": "Ta", "share": 75}, "added_cations_1e14_per_cm2": {"Mg": 1.81, "Ta": 5.44}, "method": "Learned potentials made this structure. NEP89 quenched the two films, and PET-MAD relaxed them, and then, with every mass set to 25 u, melted the middle of the stack at 5000 K, held it at 3200 K for 4.5 ps, cooled it to 1400 K in 9 ps and then to 100 K, and relaxed it. r²SCAN at 500 eV (PAW, Γ point, dipole correction) then relaxed it for up to 12 steps, towards 0.12 eV/Å. Atoms tagged 0 stayed where the potentials put them, and those tagged 2 moved as one body. The undoped stacks' and crystalline oxides' values were calculated beforehand in the DFT code, with the same PAW files. A threshold shift is the vacuum step of a blank, which is the same stack with a layer of HfO₂, less this stack's.", "check_against_measurements": "This method missed its check: for six elements, differences between mean shifts were 0.32 V off, where 0.25 was allowed and predicting no change gives 0.44. That supports a large change's direction, and not its size. The other quantities are unchecked.", "limits": "There is no silicon channel, gate metal or fixed charge, and the layer was put at the interface by hand. The potentials have no explicit long-range electrostatics. PET-MAD's energies favour large dipoles more than r²SCAN's do, so it probably exaggerates differences between layers. The slab's free faces can set its gap. The melt's height is fixed by an assumed volume for each oxide, which the added thickness mostly repeats.", "note": "This is one small glass. Its step scatters from glass to glass by 0.6 to 1.2 V, depending on the layer, so only the mean of many is a prediction. A state's shares are as the DFT code divides it among the atoms, and another division would give other shares.", "zero_of_the_shifts": "The blank only adds HfO₂ to HfO₂, which should shift nothing, yet its vacuum step lies 0.26 ± 0.05 V from that of the stack with no layer, for an unknown cause. So the zero of these shifts is unsure by about that much, and those from the blank were mostly more negative than the measured ones. This layer's mean shift is negative from the blank and positive from the stack with no layer, so the calculation doesn't show which way it moves a threshold.", "threshold_shift_of_all_cells_V": {"mean": -0.148, "standard_error": 0.067, "cells": 127, "mean_from_the_stack_with_no_layer": 0.116}, "r2SCAN": {"vacuum_step_hafnia_less_silica_eV": -0.805, "slab_gap_eV": 3.721, "highest_filled_state_shares": {"O": 0.95, "Si": 0.0, "Hf": 0.05, "Mg": 0.0, "Ta": 0.0}, "lowest_empty_state_shares": {"O": 0.35, "Si": 0.01, "Hf": 0.06, "Mg": 0.0, "Ta": 0.58}, "threshold_shift_V": -0.87, "largest_force_left_eV_per_angstrom": 0.072, "dopants": {"Mg": {"effective_coordination_number": 3.52, "oxygen_bond_angstrom": 1.966, "share_of_its_oxygens_on_Si": 0.5, "share_of_its_oxygens_on_Hf": 0.25}, "Ta": {"effective_coordination_number": 4.8, "oxygen_bond_angstrom": 1.916, "share_of_its_oxygens_on_Si": 0.38, "share_of_its_oxygens_on_Hf": 0.38}}, "Si_O_Si_bridges": 40, "oxygens_on_one_Si": 16, "O_O_bonds": 0}, "structure_from_the_learned_potentials": {"cell_angstrom": [10.5, 10.5, 30.0], "elements": "O O O Si O O O Si Si Si O O O O Si O O O O O O O O O O Si Si O O O Si Si O Si O O Si O O O Si Si Si O Si O O Si O O O O O O O O Si O Si O O Si Si O Si O Si Si O Si O O O Hf O O Hf O O Hf O O O Hf O O Hf Hf Hf O O Hf Hf O O O Hf Hf O O O O O O O Hf O Hf Hf Hf O O O O O O O Hf O O Hf O O Hf O Hf O O O Hf Hf O Hf O O O O O O O O Hf Hf O O O O Mg O O O Ta O O Ta O O Ta Ta Mg O O O O O O Ta O Ta", "tags": "1001110110101101100000101001101011100010000010100111001000101100001101112212211111121222211122112122221221111212122211112211211111112121122221211111111111111111111111111", "positions_angstrom": [[5.879, 9.37, 12.603], [8.244, 7.063, 5.435], [1.873, 1.411, 7.254], [3.65, 5.509, 11.218], [6.418, 7.876, 15.629], [2.486, 6.306, 10.421], [1.326, 9.439, 7.523], [6.77, 6.109, 10.921], [10.048, 2.617, 9.895], [7.905, 9.722, 8.73], [5.88, 3.21, 18.309], [9.821, 8.393, 6.713], [1.477, 7.129, 14.186], [8.998, 1.312, 13.32], [4.308, 3.884, 6.643], [0.319, 10.498, 11.637], [5.985, 3.061, 10.152], [9.495, 9.501, 9.06], [7.973, 9.884, 5.519], [5.726, 4.216, 5.92], [7.394, 2.097, 5.787], [3.8, 10.243, 7.748], [8.434, 9.753, 12.013], [7.485, 3.846, 7.836], [7.315, 5.906, 9.427], [7.238, 3.66, 6.224], [0.405, 1.994, 7.003], [1.016, 2.134, 10.459], [7.614, 5.02, 11.807], [1.698, 5.361, 7.99], [2.475, 1.89, 13.537], [2.68, 9.256, 8.371], [3.596, 3.977, 10.743], [1.65, 0.651, 10.931], [8.94, 1.792, 10.866], [7.784, 0.582, 7.849], [1.443, 4.853, 6.459], [3.001, 4.612, 5.949], [9.412, 0.558, 17.938], [8.394, 4.509, 5.445], [8.338, 4.94, 8.694], [3.43, 1.327, 7.644], [1.965, 6.646, 8.929], [0.536, 7.417, 8.986], [2.988, 6.727, 14.088], [4.382, 4.26, 8.247], [9.351, 4.108, 9.766], [0.031, 8.687, 8.116], [7.431, 8.528, 7.692], [2.252, 10.045, 9.857], [2.622, 0.957, 12.201], [1.052, 2.663, 13.553], [0.649, 3.451, 6.367], [0.347, 5.81, 5.656], [6.914, 9.748, 10.008], [4.195, 2.248, 6.556], [9.213, 5.822, 5.971], [9.158, 5.789, 7.598], [6.346, 2.269, 19.513], [9.852, 1.128, 6.123], [7.421, 2.162, 15.914], [9.349, 0.548, 11.929], [8.248, 0.815, 6.296], [3.086, 7.684, 8.31], [8.273, 8.459, 6.276], [10.147, 2.132, 8.399], [0.112, 3.285, 14.724], [4.536, 3.281, 9.58], [3.798, 1.894, 9.116], [7.032, 9.116, 11.52], [8.81, 6.908, 13.723], [5.156, 6.059, 10.95], [9.237, 1.034, 22.289], [5.314, 9.871, 22.99], [6.085, 5.794, 13.85], [4.04, 2.728, 24.188], [5.513, 6.191, 22.677], [2.709, 9.472, 20.305], [9.628, 7.915, 21.931], [3.835, 4.082, 20.128], [7.715, 2.696, 20.233], [9.943, 5.956, 20.635], [2.536, 7.163, 18.297], [2.933, 7.754, 23.934], [8.143, 5.992, 18.869], [1.145, 4.404, 22.495], [5.407, 2.658, 22.647], [7.867, 0.991, 23.826], [0.476, 6.4, 22.477], [9.545, 9.784, 15.411], [3.292, 4.621, 18.305], [8.908, 0.918, 19.87], [2.693, 4.407, 23.797], [3.494, 9.708, 24.383], [9.108, 3.868, 21.991], [7.282, 6.949, 21.599], [0.075, 2.602, 22.754], [2.198, 0.794, 19.783], [6.112, 8.139, 23.479], [6.962, 5.979, 24.175], [3.899, 4.311, 22.152], [6.428, 4.377, 22.27], [0.27, 4.643, 18.535], [8.827, 9.512, 23.788], [1.239, 8.349, 23.025], [0.11, 2.833, 17.565], [1.699, 1.446, 17.79], [5.707, 9.549, 18.775], [9.08, 4.277, 19.859], [8.088, 7.613, 23.349], [0.353, 0.154, 20.347], [9.236, 2.661, 24.307], [7.902, 5.164, 15.774], [1.562, 2.737, 24.36], [1.664, 6.162, 24.238], [1.217, 0.745, 22.819], [6.785, 0.796, 19.026], [8.509, 7.636, 20.15], [1.524, 9.429, 16.808], [4.726, 5.96, 20.462], [10.324, 9.841, 22.226], [3.967, 7.781, 22.276], [9.459, 7.484, 16.534], [0.92, 6.412, 19.122], [6.251, 0.048, 24.565], [4.043, 6.112, 17.315], [7.549, 8.569, 18.347], [2.467, 2.632, 20.412], [8.503, 9.641, 20.662], [3.66, 7.741, 20.187], [10.082, 9.246, 17.372], [10.292, 8.079, 19.028], [7.999, 4.305, 23.673], [4.837, 7.845, 18.274], [6.53, 0.93, 22.261], [1.958, 6.56, 20.815], [7.263, 7.544, 11.397], [6.761, 2.744, 24.156], [9.392, 6.037, 23.685], [3.917, 0.932, 22.312], [4.118, 6.019, 24.196], [7.566, 6.909, 17.089], [2.792, 1.127, 23.958], [5.127, 2.529, 20.522], [8.587, 3.461, 17.837], [10.213, 2.548, 19.723], [5.992, 5.579, 17.301], [10.253, 7.712, 14.7], [9.998, 2.034, 15.658], [3.601, 5.85, 15.348], [6.88, 10.395, 14.746], [6.957, 3.757, 16.804], [3.924, 0.27, 18.273], [0.809, 3.997, 15.991], [8.471, 0.8, 15.05], [4.393, 9.875, 15.829], [9.449, 4.072, 13.908], [2.846, 0.209, 16.639], [7.981, 5.341, 13.771], [7.243, 3.04, 11.516], [2.545, 1.088, 14.974], [3.42, 5.619, 12.85], [3.645, 2.969, 13.508], [5.382, 9.149, 20.598], [6.434, 3.273, 13.308], [3.997, 7.993, 13.91], [5.499, 9.009, 14.525], [5.263, 3.636, 15.741], [5.005, 4.189, 14.025]]}, "structure_after_r2SCAN": {"cell_angstrom": [10.5, 10.5, 30.0], "elements": "O O O Si O O O Si Si Si O O O O Si O O O O O O O O O O Si Si O O O Si Si O Si O O Si O O O Si Si Si O Si O O Si O O O O O O O O Si O Si O O Si Si O Si O Si Si O Si O O O Hf O O Hf O O Hf O O O Hf O O Hf Hf Hf O O Hf Hf O O O Hf Hf O O O O O O O Hf O Hf Hf Hf O O O O O O O Hf O O Hf O O Hf O Hf O O O Hf Hf O Hf O O O O O O O O Hf Hf O O O O Mg O O O Ta O O Ta O O Ta Ta Mg O O O O O O Ta O Ta", "tags": "1001110110101101100000101001101011100010000010100111001000101100001101112212211111121222211122112122221221111212122211112211211111112121122221211111111111111111111111111", "positions_angstrom": [[5.914, 9.452, 12.585], [8.244, 7.063, 5.435], [1.873, 1.411, 7.254], [3.655, 5.497, 11.216], [6.441, 7.788, 15.654], [2.49, 6.295, 10.418], [1.326, 9.439, 7.523], [6.768, 6.12, 10.901], [10.066, 2.625, 9.891], [7.905, 9.722, 8.73], [6.085, 3.244, 18.341], [9.821, 8.393, 6.713], [1.577, 7.118, 14.196], [9.044, 1.301, 13.309], [4.308, 3.884, 6.643], [0.363, 10.518, 11.65], [5.99, 3.07, 10.147], [9.495, 9.501, 9.06], [7.973, 9.884, 5.519], [5.726, 4.216, 5.92], [7.394, 2.097, 5.787], [3.8, 10.243, 7.748], [8.473, 9.751, 11.952], [7.485, 3.846, 7.836], [7.321, 5.926, 9.407], [7.238, 3.66, 6.224], [0.405, 1.994, 7.003], [1.037, 2.139, 10.438], [7.627, 5.031, 11.77], [1.698, 5.361, 7.99], [2.566, 1.874, 13.476], [2.68, 9.256, 8.371], [3.592, 3.966, 10.737], [1.681, 0.661, 10.913], [8.967, 1.792, 10.854], [7.784, 0.582, 7.849], [1.443, 4.853, 6.459], [3.001, 4.612, 5.949], [9.728, 0.574, 17.856], [8.394, 4.509, 5.445], [8.338, 4.94, 8.694], [3.43, 1.327, 7.644], [1.965, 6.646, 8.929], [0.536, 7.417, 8.986], [3.083, 6.696, 14.091], [4.382, 4.26, 8.247], [9.36, 4.113, 9.758], [0.031, 8.687, 8.116], [7.431, 8.528, 7.692], [2.249, 10.038, 9.845], [2.713, 0.959, 12.129], [1.148, 2.656, 13.434], [0.649, 3.451, 6.367], [0.347, 5.81, 5.656], [6.906, 9.772, 9.993], [4.195, 2.248, 6.556], [9.213, 5.822, 5.971], [9.158, 5.789, 7.598], [6.707, 2.278, 19.474], [9.852, 1.128, 6.123], [7.512, 2.044, 15.96], [9.383, 0.551, 11.918], [8.248, 0.815, 6.296], [3.086, 7.684, 8.31], [8.273, 8.459, 6.276], [10.147, 2.132, 8.399], [0.232, 3.308, 14.607], [4.539, 3.28, 9.579], [3.798, 1.894, 9.116], [7.045, 9.146, 11.501], [8.877, 6.937, 13.626], [5.155, 6.047, 10.92], [9.707, 1.028, 22.213], [5.784, 9.864, 22.914], [6.159, 5.766, 13.827], [4.51, 2.722, 24.111], [5.983, 6.185, 22.601], [3.126, 9.502, 20.375], [10.104, 7.908, 21.839], [4.268, 4.107, 20.059], [8.078, 2.724, 20.169], [10.416, 5.935, 20.522], [2.953, 7.372, 18.243], [3.403, 7.748, 23.857], [8.408, 6.017, 18.846], [1.615, 4.398, 22.418], [5.877, 2.652, 22.571], [8.337, 0.985, 23.749], [0.946, 6.394, 22.401], [9.806, 9.781, 15.34], [3.36, 4.874, 18.403], [9.297, 0.933, 19.816], [3.163, 4.401, 23.72], [3.964, 9.702, 24.306], [9.57, 3.852, 21.904], [7.759, 6.941, 21.527], [0.545, 2.596, 22.678], [2.62, 0.778, 19.721], [6.583, 8.133, 23.402], [7.432, 5.972, 24.098], [4.37, 4.305, 22.075], [6.898, 4.37, 22.194], [0.502, 4.669, 18.359], [9.297, 9.506, 23.711], [1.709, 8.343, 22.948], [0.354, 2.833, 17.444], [2.021, 1.522, 17.7], [6.073, 9.599, 18.644], [9.432, 4.314, 19.774], [8.558, 7.607, 23.272], [0.756, 0.19, 20.25], [9.706, 2.655, 24.23], [8.011, 5.145, 15.709], [2.032, 2.731, 24.283], [2.134, 6.156, 24.162], [1.687, 0.739, 22.742], [7.15, 0.824, 18.943], [8.996, 7.62, 20.074], [1.687, 9.45, 16.789], [5.158, 5.97, 20.376], [10.795, 9.835, 22.149], [4.437, 7.775, 22.199], [9.535, 7.456, 16.401], [1.462, 6.283, 19.028], [6.721, 0.042, 24.488], [4.322, 6.191, 17.264], [8.005, 8.67, 18.211], [2.897, 2.635, 20.315], [8.956, 9.62, 20.561], [4.088, 7.777, 20.135], [10.2, 9.163, 17.327], [10.721, 7.92, 18.839], [8.469, 4.298, 23.596], [5.337, 7.816, 18.184], [7.0, 0.924, 22.184], [2.422, 6.552, 20.755], [7.23, 7.566, 11.38], [7.231, 2.737, 24.079], [9.862, 6.031, 23.608], [4.387, 0.926, 22.235], [4.588, 6.013, 24.12], [7.71, 6.915, 17.104], [3.263, 1.121, 23.882], [5.512, 2.485, 20.508], [8.802, 3.472, 17.748], [10.547, 2.579, 19.566], [6.2, 5.495, 17.324], [10.334, 7.754, 14.601], [10.114, 2.086, 15.566], [3.73, 5.826, 15.344], [7.144, 10.207, 14.753], [7.159, 3.719, 16.779], [4.182, 0.19, 18.18], [1.013, 3.996, 15.836], [8.638, 0.75, 15.064], [4.572, 9.939, 15.714], [9.562, 4.104, 13.805], [2.985, 0.221, 16.573], [8.074, 5.36, 13.726], [7.264, 3.043, 11.503], [2.6, 1.032, 14.879], [3.454, 5.597, 12.843], [3.753, 2.939, 13.497], [5.803, 9.178, 20.459], [6.54, 3.252, 13.321], [4.106, 7.943, 13.895], [5.61, 8.966, 14.502], [5.401, 3.602, 15.759], [5.106, 4.15, 14.054]]}, "run_times": ["melt and quench of 2 cells with the learned potential PET-MAD, 64 runs (169 atoms): 2,224 to 4,476 s each on 4 vCPUs (AMD EPYC, Intel Xeon).", "r²SCAN relaxation, 128 runs (169 atoms): 119 to 1,225 s each on 16 vCPUs (AMD EPYC, Intel Xeon).", "HSE06 single point, 4 runs (169 atoms): 440 to 830 s each on 16 vCPUs (AMD EPYC, Intel Xeon)."]}